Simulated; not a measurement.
{"film": "amorphous In–Zn oxide (In:Zn = 1:1)", "defect": "one added H", "method": "Plane-wave PAW DFT in VASP 6.6.1, with the potentials In_d, Ga_d_GW, Zn, O and H, at 450 eV, in a periodic amorphous cell of about 72 metal atoms, made self-consistent at the one k-point (¼, ¼, ¼). Each run begins with a rough one in PBEsol, which in a charged cell gives a BRMIX warning, as it starts from neutral atoms. Every run is a single point at a structure that r²SCAN relaxed in our DFT code, in a cell that a learned potential had quenched. A defect's structure is a minimum from a search about one site. It needn't be the lowest there, nor its charge the stable one. The cell has one defect for about 100 O, and a uniform background cancels any charge. Its O are matched to the perfect film's by the least movement, which also names any vacant site, and a distance from the defect is from the nearest of that site and its H. r²SCAN and LAK are meta-GGAs, and HSE06 is a screened hybrid. A shift is a core electron's binding energy, as XPS sees it, less its element's mean in the perfect cell. An initial-state shift has no hole, and is that of the depth of r²SCAN's 1s level, for the metals too. A shift with the hole comes from the cost in total energy of taking an electron from one atom's O 1s, In 3d, Ga 2p or Zn 2p shell and out of the cell, while the valence electrons relax, without spin, and the atoms and the other core electrons are held. That cost less the 1s level's depth is set against its mean over eight O, or two atoms of that metal, drawn at random from the perfect cell, and the difference is added to the initial-state shift. A defect's cell is aligned with the perfect one on the levels of the half of the atoms that lie furthest from the defect. The atoms described are any hydroxyl's O, the nearest metal to any H on metal and, where electrons are trapped, the nearby metal or pair of metals whose spheres gain most s electrons in r²SCAN. Beside an H, those must also match the metals that hold the electrons in our DFT code. If that leaves no O or no metal, the most changed one is added, which is that within 4 Å whose 1s level the defect moves most, up or down. In, Ga and Zn count as bonded to O within 2.65, 2.35 and 2.5 Å, and to H within 2.45, 2.2 and 2.25, and H to O within 1.3.", "film's_making": "The film is modelled by 7 cubic, periodic and stoichiometric cells of 162 atoms, with no surface and no hydrogen of their own. A learned potential cooled each from a melt, at 10 K/ps from 1,900 to 700 K, at no pressure. 5 more of this film's cells were dropped for beginning to crystallise. r²SCAN relaxed the cells to zero pressure, though a cube keeps a shear stress of about 1 GPa, and aged them: it put a vacancy (neutral, and +2) or a proton at each O, or a hydride beside each metal atom, relaxed, undid that and relaxed again, and kept any form that was over 0.04 eV lower with no O–O or metal–metal bond. A wider search can still find lower ones. A sputtered or ALD film isn't made so, and its structure may differ.", "known_errors": "An initial-state shift can have the wrong sign beside a defect: in our first 450 or so defects, r²SCAN's hole added 0.4 to 1.0 eV at a hydroxyl, and took 0.3 to 1.0 eV from a metal with trapped electrons, 0.2 ± 0.1 from a hydride's metal and 0.1 ± 0.2 from an O beside a vacancy. Beside a charged defect that was alone, with no free carriers, the shifts would be roughly 0.2 eV higher for each positive charge and lower for each negative one, which can be 100% of them, and that isn't added. The few drawn atoms leave the zero of the shifts with a hole unsure by about 0.04 eV, or 8% of a shift of 0.5 eV. In five defects' cells, a cutoff of 600 eV or four k-points moved r²SCAN's shifts by at most 0.01 eV, or 2% of their mean size. Between gases, such shifts were within about 5% of those of PySCF with all electrons, though each metal had only two or three gases. No larger cell was tried, and no second code has repeated a film.", "lab_check": "Against hydroxyls' measured O 1s shifts in eight crystalline hydroxides and oxyhydroxides, r²SCAN's were 14% (0.16 eV) off on average, mostly too small, which passes our bar of 25%. LAK's and HSE06's were 12% off. In amorphous InGaZnO₄, ZnGa₂O₄ and ZnAl₂O₄, seven separations of O 1s from a metal's line, less the same in that metal's own oxide, were 92% (0.23 eV) off in r²SCAN, which misses that bar, though the sources themselves scatter by 0.1 to 0.3 eV. The shifts of metal–metal bonds in GaSe and InSe had the right sign and were 33% too small, but are too few for a test. No shift at a vacancy or a hydride was checked.", "series": "XPS shifts: added H atoms in amorphous In–Zn oxide (In:Zn = 1:1)", "cell": {"name": "cell 2, site 93", "atoms_with_no_defect": "In36 Zn36 O90", "side_Å": 12.77, "film's_density_g/cm³": 6.32}, "charge": "−1", "hydrogen_is": "a hydroxyl", "atoms_within_4_Å_of_the_defect_or_described_below,_by_their_numbers_in_this_cell,_xyz_in_Å": "H 162: 0.00 0.00 0.00; O 130: -0.09 -0.97 -0.20; O 122: 0.15 1.55 0.28; Zn 67: -0.13 0.98 2.14; Zn 71: -0.18 -0.93 -2.18; Zn 39: -0.92 1.96 -1.23; In 23: 1.92 -1.90 0.19; O 100: 2.88 -0.05 0.58; O 102: -1.73 0.52 -2.33; In 30: 2.11 2.12 0.34; O 88: 1.54 -2.30 -1.84; O 127: -2.09 1.29 2.31; O 137: 1.71 1.64 2.47; Zn 65: -0.38 -2.21 2.59; O 134: -0.25 -0.48 3.47; O 93: 1.17 0.15 -3.34; O 109: 0.86 -3.11 1.49; Zn 47: -3.20 -0.48 -1.56; In 6: -2.67 -2.40 0.64; O 126: -2.59 2.68 -0.46; O 149: 0.40 2.88 -2.48; O 140: -3.86 -0.16 0.23", "about_this_form": ["A wider search in r²SCAN has since found a lower form at this site and charge.", "In r²SCAN this form's highest filled level lies over the conduction edge or within 0.3 eV of it, so in a larger cell the band may take its electrons.", "Its H is bonded as at charge +1, and metals nearby trap the two further electrons. Except in Ga-rich films with no In, such forms nearly always lie over their site's form at +1 in HSE06, even with the Fermi level at the conduction edge."], "atoms": [{"line": "O 1s of atom 130", "is": "a hydroxyl's O", "neighbours_(and_how_many_O_each_metal_has)": "Zn at 1.98 Å (5 O), In at 2.24 Å (5 O); H at 0.999 Å", "from_the_defect_Å": 1.0, "in_the_perfect_film": "Zn at 1.97 Å (4 O), In at 2.07 Å (5 O), Zn at 2.10 Å (5 O), Zn at 2.11 Å (5 O)", "moved_from_there_Å": 2.06, "initial-state_shift_in_r²SCAN_eV": -0.42, "of_which_the_change_from_the_perfect_film_eV": -0.42, "shift_with_the_hole_eV": {"r²SCAN": 0.1, "LAK": 0.19, "HSE06": 0.04}}, {"line": "In 3d of atom 6", "is": "a metal with a share of the trapped electrons", "neighbours": "O at 2.08, 2.18, 2.33 and 2.57 Å; nearest metal Zn at 2.82 Å", "from_the_defect_Å": 3.64, "in_the_perfect_film": "O at 2.01, 2.07, 2.10, 2.24 and 2.35 Å; nearest metal Zn at 2.99 Å", "moved_from_there_Å": 0.31, "s_electrons_gained_in_r²SCAN": 0.16, "initial-state_shift_in_r²SCAN_eV": 0.11, "of_which_the_change_from_the_perfect_film_eV": 0.05, "shift_with_the_hole_eV": {"r²SCAN": -0.58, "LAK": -0.58, "HSE06": -0.66}}], "other_atoms_within_4_Å": {"columns": "the atom (and its neighbours), its distance from the defect in Å, its initial-state shift in r²SCAN, and the change in that from the perfect film, in eV", "rows": ["O 122 (InZn2) 1.58 -0.70 -0.17", "Zn 67 (4 O) 2.36 -0.22 -0.05", "Zn 71 (5 O) 2.37 0.23 0.01", "Zn 39 (4 O) 2.49 -0.41 0.09", "In 23 (5 O, was 4 O) 2.70 -0.40 -0.46", "O 100 (In2Zn2) 2.94 -0.27 -0.09", "O 102 (InZn3) 2.95 -0.32 0.10", "In 30 (6 O) 3.00 -0.40 -0.15", "O 88 (In2Zn2) 3.32 -0.27 -0.50", "O 127 (In2Zn2) 3.37 -0.24 -0.11", "O 137 (InZn3) 3.42 -0.36 -0.13", "Zn 65 (4 O) 3.43 0.00 -0.16", "O 134 (InZn3) 3.51 -0.44 -0.03", "O 93 (InZn3) 3.55 0.05 0.04", "O 109 (InZn2) 3.56 -0.48 -0.33", "Zn 47 (4 O, was 5 O) 3.59 0.23 0.46", "O 126 (In2Zn) 3.75 -0.35 -0.12", "O 149 (InZn3) 3.83 -0.14 0.01", "O 140 (In3Zn) 3.87 -0.19 -0.14"]}, "initial-state_shifts_in_r²SCAN_of_the_cell's_89_O_other_than_a_hydroxyl's": {"mean_change_from_the_perfect_film_of_the_12_within_4_Å_eV": -0.12, "greatest_eV": {"here": 0.63, "at_the_same_sites_in_the_perfect_film": 0.64}, "number_over_+0.8_eV": {"here": 0, "at_the_same_sites_in_the_perfect_film": 0}}, "rough_addition_to_the_shifts_beside_the_defect_if_it_were_alone,_with_no_background_or_free_carriers,_as_a_point_charge_in_the_film's_calculated_static_permittivity_eV": -0.18, "mean_seconds_for_one_hole_on_16_vCPUs,_with_the_last_two_starting_from_r²SCAN's_orbitals": {"the start in PBEsol": 214, "r²SCAN": 517, "LAK": 564, "HSE06": 2314}, "run_times": ["r²SCAN ground state, with core levels and field gradients, in VASP, 2 runs (162 to 163 atoms): 959 to 1,083 s each on 16 vCPUs (AMD EPYC).", "single points with a core hole in r²SCAN, then LAK, then HSE06, in VASP, 2 runs (163 atoms): 3,473 to 3,746 s each on 16 vCPUs (AMD EPYC).", "LAK ground state, with core levels and field gradients, in VASP (163 atoms): 1,050 s on 16 vCPUs (AMD EPYC).", "HSE06 ground state, with core levels and field gradients, in VASP (163 atoms): 2,648 s on 16 vCPUs (AMD EPYC)."]}